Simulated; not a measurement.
{"formula": "Mg4CuGa", "space_group": "C2/c", "property": "Bader charges", "method": {"name": "r²SCAN, with Bader's analysis of the density", "program": "our DFT code", "known_error": "In our tests on over 100 crystals, our DFT code's and VASP's mean charges of an element differed by 0.01 e in the median, and by about 0.3 e at most, in perchlorates, where our DFT code's match a calculation with all the electrons."}, "notes": ["A Bader charge is not an oxidation state: in a salt it's usually smaller, and in an alloy it also counts how the atoms share the space.", "Our own script averages the atoms' charges, and gives any maximum of the density on a bond between two like atoms of a non-metal or metalloid to those atoms.", "Electrons between the atoms, as in an electride, count as an atom's unless the density has a maximum there."], "values": {"mean_charges_e": {"Mg": 1.39, "Cu": -2.61, "Ga": -2.95}, "mean_basin_volumes_Å3": {"Mg": 8.6, "Cu": 34.6, "Ga": 46.7}}, "structure": {"cell": {"a": 7.933, "b": 12.23, "c": 5.121, "beta": 111.37}, "sites": [["Mg", "8f", 0.1147, 0.1782, 0.0662], ["Mg", "8f", 0.2034, 0.4223, 0.3379], ["Cu", "4e", 0, 0.0027, 0.25], ["Ga", "4e", 0, 0.6274, 0.25]], "relaxed_in": "r²SCAN", "starting_structure": "a calculated one from the Alexandria database"}, "ground_state": {"method": "r²SCAN", "program": "our DFT code", "energy_above_hull_meV_per_atom": 46, "magnetic_order": "none"}, "notes_on_the_results": {"notes": ["The remaining notes are on the crystal's structure and ground state.", "Another structure of this formula, one from Alexandria in space group I422, lies 22 meV per atom below the crystal."]}, "run_times": {"this_property": ["Our DFT code, r²SCAN single point with Bader charges (12 atoms, 384 k-points): 11 s on 16 vCPUs (AMD EPYC)."]}}